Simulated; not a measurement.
{"formula": "Na3Pu2TaN6", "space_group": "C2/m", "property": "magnetic ground state among collinear orders", "method": {"name": "r²SCAN", "program": "dft", "known_error": "On compounds of Ce, Yb and the actinides in our tests, it told rightly whether a magnet has a net moment or is an antiferromagnet in 29 of 41, and gave moments to 30 of 43 that have no magnetic order."}, "notes": ["The moments are spins alone, and a site's is that within a sphere whose radius is about 0.4 of its atom's shortest bond.", "A label such as N1 counts that element's sites, in the structure's order.", "The values with spin–orbit coupling rest on a further run, with no atom moved and the spins started along c. All the others leave it out. A small change in an actinide's spin doesn't show that the coupling matters little.", "The polarisation is averaged over about 0.1 eV.", "A partly filled 5f shell has several states in r²SCAN, and a calculation can end in one that is up to 0.1 eV per atom above the lowest, with another gap and another ranking of the magnetic orders. In our tests, r²SCAN's volumes for metals with moments on plutonium ran from 6% too small to 10% too large.", "The moments on plutonium are the spins alone, without the orbital moment, which opposes the spin and is usually as large or larger. The real moments on plutonium, and their order, may be quite different, and in many such metals they vanish.", "r²SCAN can give a metal moments that are too large, or that the real one lacks, and can choose the wrong order."], "caution": "Some of these results are doubtful; see the notes after them.", "values": {"magnetic_order": "ferromagnetic", "kind_of_order_is_decided_in_this_method": false, "net_moment_μB_per_formula_unit": 6.0, "magnetisation_T": 0.43, "site_moments_μB": {"Pu": 3.0, "N1": -0.14, "N2": -0.19}, "spin_polarisation_at_fermi_level_percent": 100, "whole_band_gap_of_the_insulating_spin_eV": 2.08, "with_spin_orbit": {"sizes_of_spin_moments_μB": {"Pu": 2.8, "N": 0.15}, "net_spin_moment_μB_per_formula_unit": 5.75}, "without_it_on_the_same_k_points": {"sizes_of_spin_moments_μB": {"Pu": 3.0, "N": 0.17}, "net_spin_moment_μB_per_formula_unit": 6.0}, "list_of_orders": [{"order": "parallel spins", "energy_meV_per_magnetic_atom": 0}, {"order": "spins opposed in none of the Pu–Pu pairs at 3.34 Å, none at 5.71 Å and all at 5.92 Å", "energy_meV_per_magnetic_atom": 0.4}, {"order": "spins opposed in 1/3 of the Pu–Pu pairs at 3.34 Å, none at 5.71 Å and none at 5.92 Å", "energy_meV_per_magnetic_atom": 48}, {"order": "spins opposed in 1/3 of the Pu–Pu pairs at 3.34 Å, none at 5.71 Å and all at 5.92 Å", "energy_meV_per_magnetic_atom": 48}, {"order": "spins opposed in all of the Pu–Pu pairs at 3.34 Å, none at 5.71 Å and all at 5.92 Å", "energy_meV_per_magnetic_atom": 109}]}, "structure": {"cell": {"a": 5.711, "b": 10.148, "c": 5.924, "beta": 107.5}, "sites": [["Na", "2a", 0, 0, 0], ["Na", "4g", 0, 0.34, 0], ["Pu", "4h", 0, 0.1646, 0.5], ["Ta", "2d", 0, 0.5, 0.5], ["N", "4i", 0.2464, 0, 0.694], ["N", "8j", 0.2281, 0.3434, 0.6881]], "relaxed_in": "r²SCAN", "starting_structure": "a calculated one from the Alexandria database"}, "ground_state": {"method": "r²SCAN", "program": "dft", "energy_above_hull_meV_per_atom": 10}, "notes_on_the_results": {"notes": ["By their coarse meshes of k-points, the list's energies can be several meV off.", "The magnetic order is undecided, since the lowest states are too close to rank with confidence. One of them has opposed spins and no net moment, and the values are for another.", "This is the lowest state found from 14 collinear starts. The list's distances and energies, per Pu, are from rougher runs with fewer k-points, on the structure relaxed from parallel spins. With the two compared states relaxed and with the full k-points, the best other state lies 0.3 meV per Pu higher. The list leaves out further states, from +60 up.", "It is a half-metal, with its gap in the minority spin. DFT can miss strong correlation in the 5f bands of plutonium, so the real states at the Fermi level may be quite different."]}}